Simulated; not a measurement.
{"material": "amorphous SiO₂/largely crystalline HfO₂ with an oxide layer of 75% Zr and 25% Mg", "family": "dipole layers between amorphous silica and largely crystalline hafnia", "design": {"dopant": "Mg", "codopant": "Zr", "share": 75}, "added_cations_1e14_per_cm2": {"Mg": 1.81, "Zr": 5.44}, "method": "Learned potentials made this structure. NEP89 quenched the two films, and PET-MAD relaxed them, and then, with every mass set to 25 u, melted the middle of the stack at 5000 K, held it at 3200 K for 4.5 ps, cooled it to 1400 K in 9 ps and then to 100 K, and relaxed it. r²SCAN at 500 eV (PAW, Γ point, dipole correction) then relaxed it for up to 12 steps, towards 0.12 eV/Å. Atoms tagged 0 stayed where the potentials put them, and those tagged 2 moved as one body. The undoped stacks' and crystalline oxides' values were calculated beforehand in the DFT code, with the same PAW files. A threshold shift is the vacuum step of a blank, which is the same stack with a layer of HfO₂, less this stack's.", "check_against_measurements": "This method missed its check: for six elements, differences between mean shifts were 0.32 V off, where 0.25 was allowed and predicting no change gives 0.44. That supports a large change's direction, and not its size. The other quantities are unchecked. No measured shift was compared for Zr.", "limits": "There is no silicon channel, gate metal or fixed charge, and the layer was put at the interface by hand. The potentials have no explicit long-range electrostatics. PET-MAD's energies favour large dipoles more than r²SCAN's do, so it probably exaggerates differences between layers. The slab's free faces can set its gap. The melt's height is fixed by an assumed volume for each oxide, which the added thickness mostly repeats.", "note": "This is one small glass. Its step scatters from glass to glass by 0.6 to 1.2 V, depending on the layer, so only the mean of many is a prediction. A state's shares are as the DFT code divides it among the atoms, and another division would give other shares.", "zero_of_the_shifts": "The blank only adds HfO₂ to HfO₂, which should shift nothing, yet its vacuum step lies 0.26 ± 0.05 V from that of the stack with no layer, for an unknown cause. So the zero of these shifts is unsure by about that much, and those from the blank were mostly more negative than the measured ones. This layer's mean shift is negative from the blank and positive from the stack with no layer, so the calculation doesn't show which way it moves a threshold.", "threshold_shift_of_all_cells_V": {"mean": -0.092, "standard_error": 0.061, "cells": 128, "mean_from_the_stack_with_no_layer": 0.173}, "r2SCAN": {"vacuum_step_hafnia_less_silica_eV": -1.007, "slab_gap_eV": 4.523, "highest_filled_state_shares": {"O": 0.95, "Si": 0.0, "Hf": 0.05, "Zr": 0.0, "Mg": 0.0}, "lowest_empty_state_shares": {"O": 0.39, "Si": 0.0, "Hf": 0.54, "Zr": 0.07, "Mg": 0.0}, "threshold_shift_V": -0.552, "largest_force_left_eV_per_angstrom": 0.084, "dopants": {"Mg": {"effective_coordination_number": 4.97, "oxygen_bond_angstrom": 2.061, "share_of_its_oxygens_on_Si": 0.0, "share_of_its_oxygens_on_Hf": 0.9}, "Zr": {"effective_coordination_number": 4.76, "oxygen_bond_angstrom": 2.047, "share_of_its_oxygens_on_Si": 0.16, "share_of_its_oxygens_on_Hf": 0.76}}, "Si_O_Si_bridges": 46, "oxygens_on_one_Si": 4, "O_O_bonds": 0}, "structure_from_the_learned_potentials": {"cell_angstrom": [10.5, 10.5, 29.0], "elements": "O O Si O O O O Si Si O O Si O O O Si O O Si Si Si O O Si O O O Si O O Si Si O O O O O Si Si O O O Si Si O O Si O O Si O O O O O O O O O Si O Si Si O O O O Si Si O O Si O Hf O Hf O Hf Hf O O Hf Hf O O O O Hf O O O O O O O Hf O Hf O Hf O Hf O O Hf O O Hf O O O Hf O Hf O O O O O Hf O O O Hf O O O O Hf Hf O Hf Hf Hf O O O Hf O O O O O Hf O O O O Zr Zr O Zr Mg O O Zr O Zr O Zr Mg O O O O O", "tags": "0111010001010011100100100000110011000100101011101110101000011010111101111122111211212222112221121111121221112222222211111211121212211212222112221111111111111111111111", "positions_angstrom": [[2.293, 9.936, 7.226], [7.934, 0.505, 9.876], [4.661, 7.116, 12.044], [2.787, 4.773, 11.144], [10.026, 10.475, 7.432], [7.561, 8.9, 12.943], [7.614, 9.796, 6.123], [3.198, 8.731, 6.632], [0.568, 2.601, 8.699], [3.746, 0.913, 12.501], [9.346, 1.275, 5.335], [3.21, 9.83, 12.537], [1.461, 1.271, 8.707], [9.196, 4.045, 5.466], [5.547, 2.847, 12.013], [6.287, 6.191, 9.875], [6.126, 6.844, 12.706], [6.15, 9.936, 8.278], [1.002, 10.329, 8.126], [6.958, 3.659, 11.841], [3.392, 6.002, 7.508], [3.493, 7.612, 7.785], [7.394, 4.163, 13.321], [0.441, 7.893, 5.832], [5.853, 1.203, 6.317], [0.282, 7.858, 7.473], [1.754, 5.787, 7.575], [6.083, 5.442, 6.774], [7.206, 7.448, 10.437], [5.381, 0.513, 10.664], [0.398, 6.431, 8.284], [9.341, 2.633, 6.255], [6.784, 4.788, 10.634], [3.7, 2.571, 10.218], [2.081, 8.043, 5.56], [0.166, 2.857, 7.157], [4.703, 9.292, 6.15], [3.033, 3.985, 9.755], [6.062, 10.117, 6.662], [10.09, 9.16, 5.25], [1.777, 4.446, 13.726], [6.029, 2.026, 8.777], [2.271, 5.42, 12.538], [9.2, 10.286, 6.026], [0.706, 9.455, 9.44], [1.519, 3.761, 9.242], [0.473, 9.832, 10.983], [9.614, 5.577, 7.688], [10.104, 0.664, 11.302], [4.562, 1.755, 11.339], [9.72, 2.529, 9.559], [6.267, 6.156, 8.217], [3.58, 6.321, 12.96], [4.55, 5.86, 6.307], [1.947, 9.902, 11.575], [10.116, 6.56, 5.32], [7.469, 5.895, 6.0], [5.995, 3.833, 6.778], [8.076, 2.392, 7.235], [6.39, 0.565, 9.413], [4.287, 8.708, 12.051], [9.087, 5.544, 6.111], [8.953, 1.554, 10.58], [3.85, 4.76, 8.478], [10.198, 8.579, 11.609], [8.858, 6.578, 12.132], [4.802, 6.562, 10.502], [10.284, 6.981, 11.422], [6.465, 2.39, 7.26], [8.093, 2.542, 11.506], [0.128, 6.564, 9.866], [7.496, 7.528, 12.08], [6.517, 4.597, 20.073], [8.228, 0.71, 19.622], [4.715, 0.537, 21.74], [8.207, 1.799, 23.319], [8.252, 0.787, 15.053], [1.329, 6.113, 19.515], [3.007, 3.478, 17.841], [6.453, 2.95, 23.748], [1.263, 7.891, 17.878], [6.526, 8.566, 18.186], [9.953, 4.384, 22.216], [1.482, 2.455, 18.717], [4.714, 5.786, 21.734], [9.96, 0.508, 23.693], [1.204, 0.542, 21.735], [4.709, 7.046, 23.316], [5.001, 7.078, 17.612], [4.475, 2.188, 18.5], [9.963, 8.199, 23.746], [8.21, 8.515, 21.933], [4.712, 8.513, 21.927], [6.523, 9.821, 20.108], [8.154, 9.859, 18.133], [4.708, 1.799, 23.319], [9.871, 1.932, 19.943], [4.72, 6.052, 19.639], [6.48, 7.142, 19.729], [3.227, 0.594, 15.384], [1.017, 6.401, 12.25], [1.205, 1.799, 23.318], [10.04, 7.135, 19.748], [1.204, 3.266, 21.926], [1.206, 7.05, 23.313], [2.881, 10.246, 19.913], [1.069, 4.876, 17.825], [9.987, 3.365, 18.439], [6.464, 0.508, 23.69], [4.707, 3.26, 21.924], [2.957, 5.757, 23.678], [9.96, 9.636, 22.219], [8.203, 5.792, 21.736], [2.956, 4.38, 22.214], [8.205, 3.265, 21.928], [1.199, 5.79, 21.733], [3.076, 7.219, 19.661], [2.925, 4.674, 19.958], [4.849, 4.632, 18.169], [9.883, 8.636, 18.317], [0.277, 0.083, 17.859], [2.957, 8.197, 23.744], [1.491, 6.883, 15.128], [4.849, 0.576, 19.629], [10.014, 4.655, 20.052], [6.458, 5.757, 23.692], [8.302, 7.286, 17.927], [6.457, 8.198, 23.749], [5.108, 5.521, 16.364], [6.463, 9.632, 22.222], [8.215, 0.541, 21.737], [1.031, 0.742, 19.632], [8.265, 5.998, 19.588], [6.456, 4.384, 22.218], [6.285, 3.727, 16.343], [9.955, 2.95, 23.746], [2.957, 0.507, 23.686], [8.209, 7.046, 23.32], [2.956, 2.948, 23.744], [6.89, 8.686, 16.066], [9.966, 9.824, 20.103], [1.21, 8.516, 21.922], [9.954, 5.758, 23.688], [2.96, 9.632, 22.219], [3.199, 4.943, 16.226], [10.16, 2.984, 16.293], [9.534, 5.547, 15.441], [2.832, 9.683, 16.673], [6.538, 3.27, 18.443], [7.908, 4.359, 15.215], [6.871, 6.032, 15.419], [9.884, 0.961, 16.166], [8.408, 7.27, 15.914], [2.854, 2.311, 16.252], [5.144, 0.355, 14.901], [1.09, 5.052, 15.541], [9.83, 8.725, 16.146], [6.869, 9.963, 14.607], [0.947, 0.345, 15.157], [1.297, 8.734, 15.731], [3.133, 8.728, 18.358], [8.255, 4.579, 18.122], [8.301, 2.06, 17.987], [4.903, 9.733, 18.187], [6.542, 1.822, 19.861], [2.754, 9.496, 14.042]]}, "structure_after_r2SCAN": {"cell_angstrom": [10.5, 10.5, 29.0], "elements": "O O Si O O O O Si Si O O Si O O O Si O O Si Si Si O O Si O O O Si O O Si Si O O O O O Si Si O O O Si Si O O Si O O Si O O O O O O O O O Si O Si Si O O O O Si Si O O Si O Hf O Hf O Hf Hf O O Hf Hf O O O O Hf O O O O O O O Hf O Hf O Hf O Hf O O Hf O O Hf O O O Hf O Hf O O O O O Hf O O O Hf O O O O Hf Hf O Hf Hf Hf O O O Hf O O O O O Hf O O O O Zr Zr O Zr Mg O O Zr O Zr O Zr Mg O O O O O", "tags": "0111010001010011100100100000110011000100101011101110101000011010111101111122111211212222112221121111121221112222222211111211121212211212222112221111111111111111111111", "positions_angstrom": [[2.293, 9.936, 7.226], [8.004, 0.459, 9.75], [4.765, 7.362, 11.838], [2.96, 4.872, 11.039], [10.026, 10.475, 7.432], [7.858, 9.176, 12.607], [7.614, 9.796, 6.123], [3.198, 8.731, 6.632], [0.568, 2.601, 8.699], [3.947, 1.104, 12.549], [9.346, 1.275, 5.335], [3.419, 10.012, 12.332], [1.461, 1.271, 8.707], [9.196, 4.045, 5.466], [5.641, 3.094, 11.984], [6.437, 6.237, 9.828], [6.209, 7.204, 12.599], [6.15, 9.936, 8.278], [1.002, 10.329, 8.126], [7.131, 3.737, 11.746], [3.392, 6.002, 7.508], [3.493, 7.612, 7.785], [7.768, 4.318, 13.096], [0.441, 7.893, 5.832], [5.853, 1.203, 6.317], [0.282, 7.858, 7.473], [1.754, 5.787, 7.575], [6.083, 5.442, 6.774], [7.362, 7.514, 10.307], [5.548, 0.654, 10.738], [0.398, 6.431, 8.284], [9.341, 2.633, 6.255], [6.994, 4.843, 10.527], [3.764, 2.592, 10.212], [2.081, 8.043, 5.56], [0.166, 2.857, 7.157], [4.703, 9.292, 6.15], [3.068, 3.981, 9.724], [6.062, 10.117, 6.662], [10.09, 9.16, 5.25], [2.373, 4.477, 13.67], [6.029, 2.026, 8.777], [2.496, 5.493, 12.442], [9.2, 10.286, 6.026], [0.763, 9.453, 9.457], [1.536, 3.74, 9.272], [0.644, 9.879, 11.003], [9.614, 5.577, 7.688], [10.082, 0.569, 11.302], [4.724, 1.93, 11.343], [9.744, 2.512, 9.583], [6.267, 6.156, 8.217], [3.617, 6.648, 12.703], [4.55, 5.86, 6.307], [2.097, 10.322, 11.494], [10.116, 6.56, 5.32], [7.469, 5.895, 6.0], [5.995, 3.833, 6.778], [8.076, 2.392, 7.235], [6.437, 0.574, 9.4], [4.36, 8.92, 11.584], [9.087, 5.544, 6.111], [8.978, 1.48, 10.544], [3.85, 4.76, 8.478], [10.749, 8.531, 11.775], [8.968, 6.774, 12.094], [4.963, 6.615, 10.409], [10.455, 6.978, 11.453], [6.465, 2.39, 7.26], [8.055, 2.43, 11.446], [0.194, 6.606, 9.868], [7.632, 7.734, 11.933], [7.329, 4.923, 19.776], [9.036, 1.023, 19.307], [5.536, 0.866, 21.423], [9.028, 2.128, 23.002], [8.971, 1.086, 14.735], [2.116, 6.47, 19.228], [3.826, 3.781, 17.58], [7.274, 3.279, 23.43], [2.041, 8.205, 17.625], [7.308, 8.895, 17.87], [10.774, 4.714, 21.899], [2.298, 2.772, 18.454], [5.535, 6.116, 21.417], [10.78, 0.837, 23.376], [2.024, 0.871, 21.418], [5.53, 7.375, 22.999], [5.723, 7.436, 17.316], [5.301, 2.543, 18.241], [10.783, 8.529, 23.429], [9.031, 8.844, 21.615], [5.532, 8.843, 21.61], [7.334, 10.142, 19.784], [8.945, 10.18, 17.807], [5.528, 2.128, 23.002], [10.683, 2.233, 19.65], [5.502, 6.402, 19.343], [7.267, 7.468, 19.411], [3.832, 0.931, 15.008], [0.999, 6.09, 12.262], [2.025, 2.128, 23.0], [10.813, 7.457, 19.46], [2.024, 3.595, 21.609], [2.027, 7.379, 22.995], [3.7, 10.572, 19.598], [1.83, 5.19, 17.578], [10.788, 3.662, 18.178], [7.284, 0.838, 23.373], [5.527, 3.59, 21.607], [3.777, 6.086, 23.361], [10.78, 9.966, 21.902], [9.023, 6.121, 21.418], [3.776, 4.709, 21.896], [9.025, 3.594, 21.611], [2.019, 6.119, 21.415], [3.868, 7.57, 19.376], [3.733, 5.014, 19.642], [5.666, 4.98, 17.893], [10.652, 8.945, 18.023], [1.066, 0.388, 17.543], [3.778, 8.526, 23.427], [2.11, 7.082, 14.989], [5.662, 0.901, 19.315], [10.809, 4.98, 19.758], [7.278, 6.086, 23.375], [9.077, 7.589, 17.618], [7.278, 8.528, 23.432], [5.819, 5.861, 16.093], [7.283, 9.961, 21.904], [9.036, 0.87, 21.42], [1.847, 1.041, 19.305], [9.052, 6.31, 19.281], [7.276, 4.713, 21.901], [7.031, 4.034, 16.074], [10.775, 3.28, 23.429], [3.778, 0.837, 23.369], [9.029, 7.376, 23.003], [3.776, 3.278, 23.427], [7.632, 8.994, 15.758], [10.771, 10.14, 19.788], [2.03, 8.846, 21.605], [10.774, 6.087, 23.371], [3.781, 9.962, 21.902], [3.96, 5.209, 15.979], [10.99, 3.28, 16.056], [10.185, 5.798, 15.167], [3.574, 10.012, 16.343], [7.339, 3.598, 18.162], [8.542, 4.662, 14.894], [7.557, 6.348, 15.085], [10.591, 1.262, 15.882], [9.148, 7.573, 15.607], [3.648, 2.565, 16.026], [5.779, 0.636, 14.574], [1.694, 5.246, 15.41], [10.556, 9.039, 15.859], [7.509, 10.301, 14.325], [1.653, 0.695, 14.85], [2.029, 8.97, 15.486], [3.951, 9.057, 18.016], [9.052, 4.88, 17.835], [9.112, 2.357, 17.675], [5.709, 10.09, 17.852], [7.362, 2.143, 19.561], [3.258, 9.515, 13.832]]}, "run_times": ["melt and quench of 2 cells with the learned potential PET-MAD, 64 runs (166 atoms): 2,265 to 5,915 s each on 4 vCPUs (AMD EPYC, Intel Xeon).", "r²SCAN relaxation, 128 runs (166 atoms): 116 to 1,186 s each on 16 vCPUs (AMD EPYC, Intel Xeon).", "HSE06 single point, 4 runs (166 atoms): 663 to 795 s each on 16 vCPUs (AMD EPYC, Intel Xeon)."]}